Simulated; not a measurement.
{"formula": "Na2Sc2Sb2O", "space_group": "I4/mmm", "property": "band gap", "method": {"name": "HSE06, without phonons or spin–orbit coupling, but for the values that name the coupling", "program": "dft", "known_error": "In our tests on 27 semiconductors to which it gave under 1 eV, HSE06 missed the measured gap by 0.2 eV on average."}, "notes": ["The change that spin–orbit coupling makes to the gap is from HSE06 made self-consistent with it.", "In our tests on 16 gaps under 4 eV, HSE06 with the coupling was 0.2 eV narrower than measured on average, and it can be 1 eV narrower in an ionic crystal."], "caution": "Some of these results are doubtful; see the notes after them.", "structure": {"cell": {"a": 4.4, "c": 16.301}, "sites": [["Na", "4e", 0, 0, 0.1773], ["Sc", "4c", 0, 0.5, 0], ["Sb", "4e", 0, 0, 0.3752], ["O", "2a", 0, 0, 0]], "relaxed_in": "r²SCAN", "starting_structure": "a calculated one, made by putting other elements into a structure from the Materials Project or the Crystallography Open Database and relaxing it with the learned potential PET-OMat"}, "values": {"band_gap_eV": 0.15, "gap_type": "direct", "valence_top_at": "Γ", "conduction_bottom_at": "Γ", "least_direct_gap_eV": 0.15, "band_gap_with_spin_orbit_eV": 0.0}, "ground_state": {"method": "r²SCAN", "program": "dft", "energy_above_hull_meV_per_atom": 20, "band_gap_eV": 0.0, "band_gap_with_spin_orbit_eV": 0.0, "magnetic_order": "none"}, "notes_on_the_results": {"notes": ["With the coupling, any gap is under 0.05 eV.", "The remaining notes are on the crystal's structure and ground state.", "The ground state's bands, in r²SCAN, touch or overlap only slightly, and that functional can close a real gap."]}, "run_times": {"this_property": ["HSE06 single point with band energies, 3 runs (7 atoms, 147 k-points): from 13 s to 38 s (both of those: bands at 3 k-points) on 16 vCPUs (Intel Xeon), summing to 66 s.", "HSE06+SOC single point with band energies (7 atoms, 147 k-points, bands at 1 k-point): 83 s on 16 vCPUs (AMD EPYC).", "Together these used 40 vCPU-minutes."]}}